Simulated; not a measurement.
{"formula": "Mg7Zr", "space_group": "P-6m2", "property": "relaxed structure and formation energy", "method": {"name": "r²SCAN", "program": "dft", "known_error": "On alloys and other crystals with few anions or none in our tests, it missed measured formation enthalpies by 0.05 eV per atom and volumes by 1.5% on average. Its competing phases and elements may have used any of our builds. Put on one zero, their energies agreed within 0.13 meV per atom in nine of ten, but about one magnetic run in fifty ended in another state."}, "notes": ["A learned potential took the relaxation's first steps, and DFT finished it. No distortion of lower symmetry was looked for, except any that an order of spins or orbitals brings, so the crystal may be unstable against one.", "The hull is built from a list of measured and predicted phases of these elements, in the same method. Most of those were relaxed by a learned potential and then loosely by DFT, which in a few left the potential's cell as it was.", "In our tests the cohesive energies of 22 transition metals missed by 0.4 eV per atom on average, and a compound carries its elements' errors in proportion.", "The states at the Fermi level are averaged over about 0.1 eV.", "A label such as Mg1 counts that element's sites, in the structure's order.", "The formation energy is relative to hcp Mg and ω-Zr (lower in r²SCAN than its usual form).", "The relaxed crystal is itself among the listed phases, one from the Materials Project.", "r²SCAN can give a metal moments that are too large, or that the real one lacks, and can choose the wrong order."], "caution": "Some of these results are doubtful; see the notes after them.", "values": {"formation_energy_eV_per_atom": 0.06, "energy_above_hull_meV_per_atom": 66, "cohesive_energy_eV_per_atom": 2.15, "band_gap_eV": 0.0, "states_at_fermi_level_per_eV_per_atom": 0.57, "unenhanced_sommerfeld_coefficient_mJ_per_K2_per_mol_of_atoms": 1.34, "density_g_per_cm3": 2.41, "volume_Å3_per_atom": 22.53, "magnetic_order": "ferromagnetic", "kind_of_order_is_decided_in_this_method": false, "net_moment_μB_per_formula_unit": 1.0, "dimensions_of_bonding": 3, "is_polar": false, "nearest_neighbours_Å": {"Mg–Zr": 3.12, "Mg–Mg": 3.14}, "neighbours": {"Mg1": "12 Mg (6 at 3.15 and 6 at 3.21 Å) [anticuboctahedron]", "Mg2": "2 Zr at 3.12 Å and 10 Mg at 3.14 to 3.26 Å [anticuboctahedron]", "Mg3": "10 Mg at 3.14 to 3.26 Å and 2 Zr at 3.21 Å [anticuboctahedron]", "Zr": "12 Mg (6 at 3.12 and 6 at 3.21 Å) [anticuboctahedron]"}, "lowest_mixture_of_other_formulas": [{"formula": "Mg", "share_of_atoms": 0.75}, {"formula": "MgZr", "space_group": "P4/nmm", "share_of_atoms": 0.25, "formation_energy_eV_per_atom": -0.023, "structure_is_from": "OQMD"}], "energy_above_that_mixture_meV_per_atom": 66}, "structure": {"cell": {"a": 6.415, "c": 5.059}, "sites": [["Mg", "1a", 0, 0, 0], ["Mg", "3j", 0.4971, 0.5029, 0], ["Mg", "3k", 0.8308, 0.1692, 0.5], ["Zr", "1d", "1/3", "2/3", 0.5]], "relaxed_in": "r²SCAN", "before_relaxation": {"source": "a calculated one from the Alexandria database", "space_group": "P-6m2", "cell": {"a": 6.449, "c": 5.045}, "sites": [["Mg", "1a", 0, 0, 0], ["Mg", "3j", 0.496, 0.504, 0], ["Mg", "3k", 0.8308, 0.1692, 0.5], ["Zr", "1d", "1/3", "2/3", 0.5]]}}, "notes_on_the_results": {"notes": ["Another structure of this formula, one from Alexandria in space group I4/mmm, lies 48 meV per atom below the crystal. That structure has a formation energy of 0.013 eV per atom and 22.2 Å³ per atom, and is listed with 8 atoms in its primitive cell. On its own mesh of k-points, that structure's gap is zero in r²SCAN.", "The magnetic order is undecided, since the lowest states are too close to rank with confidence."]}, "run_times": {"relaxation_and_ground_state": ["The learned potential PET-MAD, first guess at the structure, which DFT may not use (8 atoms): 13 s on 4 vCPUs (AMD EPYC).", "r²SCAN single point, 9 runs: from 9 s (8 atoms, 252 k-points, light settings) to 53 s (8 atoms, 768 k-points, spin-polarised) on 4 vCPUs (Intel Xeon), summing to 4.3 min.", "r²SCAN single point, 5 runs (spin-polarised): from 16 s (16 atoms, 126 k-points, light settings) to 98 s (32 atoms, 96 k-points, light settings) on 16 vCPUs (Intel Xeon), summing to 4.2 min.", "r²SCAN relaxation, 7 runs (spin-polarised): from 14 s (8 atoms, 288 k-points, 4 steps) to 1.9 min (16 atoms, 384 k-points, 7 steps) on 16 vCPUs (Intel Xeon), summing to 7.2 min.", "r²SCAN single point with band energies (8 atoms, 768 k-points, bands at 116 k-points, spin-polarised): 44 s on 16 vCPUs (Intel Xeon).", "Together these used 3.5 vCPU-hours."]}}